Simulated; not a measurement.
{"material": "amorphous SiO₂/largely crystalline HfO₂ with an oxide layer of 50% V and 50% Y", "family": "dipole layers between amorphous silica and largely crystalline hafnia", "design": {"dopant": "V", "codopant": "Y", "share": 50}, "added_cations_1e14_per_cm2": {"V": 3.63, "Y": 3.63}, "method": "Learned potentials made this structure. NEP89 quenched the two films, and PET-MAD relaxed them, and then, with every mass set to 25 u, melted the middle of the stack at 5000 K, held it at 3200 K for 4.5 ps, cooled it to 1400 K in 9 ps and then to 100 K, and relaxed it. r²SCAN at 500 eV (PAW, Γ point, dipole correction) then relaxed it for up to 12 steps, towards 0.12 eV/Å. Atoms tagged 0 stayed where the potentials put them, and those tagged 2 moved as one body. The undoped stacks' and crystalline oxides' values were calculated beforehand in the DFT code, with the same PAW files. A threshold shift is the vacuum step of a blank, which is the same stack with a layer of HfO₂, less this stack's.", "check_against_measurements": "This method missed its check: for six elements, differences between mean shifts were 0.32 V off, where 0.25 was allowed and predicting no change gives 0.44. That supports a large change's direction, and not its size. The other quantities are unchecked. No measured shift was compared for V. Measured with Y alone, in other stacks: −0.14 V for 0.1 nm of its oxide, and −0.22 V for 0.7 nm (Zheng et al., IEEE Transactions on Electron Devices, 2022).", "limits": "There is no silicon channel, gate metal or fixed charge, and the layer was put at the interface by hand. The potentials have no explicit long-range electrostatics. PET-MAD's energies favour large dipoles more than r²SCAN's do, so it probably exaggerates differences between layers. The slab's free faces can set its gap. The melt's height is fixed by an assumed volume for each oxide, which the added thickness mostly repeats.", "note": "This is one small glass. Its step scatters from glass to glass by 0.6 to 1.2 V, depending on the layer, so only the mean of many is a prediction. A state's shares are as the DFT code divides it among the atoms, and another division would give other shares.", "zero_of_the_shifts": "The blank only adds HfO₂ to HfO₂, which should shift nothing, yet its vacuum step lies 0.26 ± 0.05 V from that of the stack with no layer, for an unknown cause. So the zero of these shifts is unsure by about that much, and those from the blank were mostly more negative than the measured ones. This layer's mean shift is negative from the blank and positive from the stack with no layer, so the calculation doesn't show which way it moves a threshold.", "threshold_shift_of_all_cells_V": {"mean": -0.261, "standard_error": 0.068, "cells": 127, "mean_from_the_stack_with_no_layer": 0.007}, "r2SCAN": {"vacuum_step_hafnia_less_silica_eV": -1.577, "slab_gap_eV": 2.02, "highest_filled_state_shares": {"O": 0.94, "Si": 0.03, "Hf": 0.01, "V": 0.01, "Y": 0.01}, "lowest_empty_state_shares": {"O": 0.25, "Si": 0.01, "Hf": 0.0, "V": 0.74, "Y": 0.0}, "threshold_shift_V": 0.16, "largest_force_left_eV_per_angstrom": 0.054, "dopants": {"V": {"effective_coordination_number": 4.07, "oxygen_bond_angstrom": 1.742, "share_of_its_oxygens_on_Si": 0.21, "share_of_its_oxygens_on_Hf": 0.29}, "Y": {"effective_coordination_number": 5.07, "oxygen_bond_angstrom": 2.268, "share_of_its_oxygens_on_Si": 0.33, "share_of_its_oxygens_on_Hf": 0.44}}, "Si_O_Si_bridges": 44, "oxygens_on_one_Si": 8, "O_O_bonds": 0}, "structure_from_the_learned_potentials": {"cell_angstrom": [10.5, 10.5, 30.0], "elements": "O O O O O O Si O O O O O Si Si O O Si O O Si O O Si Si O O O Si O Si Si O O O O O Si O O O Si O O Si Si Si O Si Si Si Si Si O O Si Si O O O O O Si O O Si O O O O O O O Hf O Hf Hf O Hf Hf Hf O Hf O O O O O O O Hf Hf O Hf Hf O O O O Hf O O O Hf O O O O Hf O O O O O Hf O O O Hf Hf Hf O Hf O O O Hf Hf O O O O O O O O O O Hf Hf O O O Hf O O O O V O Y O O O V O O O Y O V Y O O O Y O V O", "tags": "110111010000111101000011111101010110011010100010111110011111100110000001211121212222122121212111212211212112111221112111122221221122122221211122111111111111111111111111", "positions_angstrom": [[8.327, 4.306, 13.573], [2.799, 10.089, 12.793], [5.738, 10.232, 6.486], [4.934, 6.899, 14.002], [3.016, 5.249, 13.556], [4.254, 0.996, 11.03], [6.43, 6.566, 7.715], [1.421, 6.615, 12.211], [1.25, 0.537, 7.6], [0.655, 1.933, 5.479], [3.642, 8.702, 6.925], [6.142, 5.999, 9.236], [6.874, 3.507, 13.444], [5.192, 6.922, 10.207], [10.072, 1.3, 9.254], [5.306, 9.613, 12.65], [0.728, 7.141, 8.116], [2.317, 1.99, 9.521], [9.621, 7.134, 5.569], [8.644, 1.46, 8.454], [10.139, 5.967, 7.873], [3.02, 0.403, 5.807], [4.492, 5.634, 13.016], [10.379, 1.623, 12.822], [6.984, 0.19, 10.961], [8.991, 1.461, 12.016], [9.364, 7.026, 11.897], [1.711, 6.247, 13.763], [0.461, 9.756, 5.374], [6.587, 9.328, 11.716], [0.999, 1.764, 8.636], [4.569, 6.13, 11.475], [2.16, 6.698, 7.463], [0.717, 7.252, 9.756], [6.773, 2.669, 12.059], [4.944, 6.432, 7.0], [1.363, 0.512, 5.983], [7.805, 2.249, 9.629], [7.787, 8.91, 12.692], [7.773, 0.113, 8.228], [3.306, 0.713, 9.744], [8.379, 9.39, 6.057], [6.711, 2.712, 14.853], [7.14, 9.61, 7.114], [4.124, 10.233, 6.864], [3.674, 7.267, 7.635], [4.706, 1.413, 13.607], [10.28, 2.947, 6.464], [0.355, 7.433, 11.326], [8.75, 7.752, 13.253], [1.625, 10.125, 11.654], [7.655, 1.659, 11.152], [0.176, 3.224, 13.044], [0.056, 8.493, 7.52], [9.87, 8.713, 6.068], [4.234, 0.302, 12.519], [0.999, 1.093, 11.786], [0.498, 9.001, 11.723], [5.644, 4.558, 13.285], [2.018, 7.428, 14.801], [10.439, 0.895, 14.237], [9.252, 5.818, 6.517], [8.962, 2.128, 7.002], [6.121, 8.157, 10.698], [9.875, 4.11, 14.119], [9.746, 4.379, 5.873], [3.961, 7.389, 9.231], [6.796, 8.162, 7.778], [7.65, 5.815, 6.922], [4.055, 0.388, 8.358], [0.745, 3.134, 7.78], [2.351, 9.974, 10.195], [5.179, 6.704, 23.096], [8.689, 4.263, 20.648], [5.122, 0.547, 19.2], [8.661, 5.715, 19.134], [5.179, 2.82, 24.569], [6.909, 8.302, 20.515], [3.429, 4.116, 24.199], [1.651, 0.319, 19.08], [1.679, 2.82, 24.572], [6.93, 9.367, 24.197], [10.429, 0.337, 22.811], [6.929, 2.866, 22.615], [6.699, 9.76, 18.395], [5.182, 8.072, 24.567], [5.179, 0.012, 24.621], [3.507, 9.61, 18.713], [3.427, 2.865, 22.614], [1.487, 5.998, 19.076], [3.429, 9.366, 24.197], [8.456, 9.562, 20.535], [6.927, 4.116, 24.199], [0.061, 3.202, 20.459], [5.222, 9.472, 20.584], [10.469, 4.624, 18.941], [3.429, 0.338, 22.807], [5.099, 1.598, 17.323], [8.677, 6.702, 23.097], [10.433, 8.116, 22.611], [1.718, 1.767, 20.981], [8.82, 1.79, 20.916], [10.43, 9.364, 24.198], [3.33, 1.726, 18.983], [3.43, 5.588, 22.81], [10.191, 7.15, 18.983], [5.058, 1.678, 20.955], [1.679, 6.702, 23.095], [1.724, 9.47, 20.593], [10.321, 9.846, 18.997], [6.593, 0.185, 15.642], [8.68, 8.071, 24.568], [8.679, 0.013, 24.626], [6.989, 3.134, 20.53], [0.118, 1.824, 18.977], [3.552, 6.795, 19.044], [10.43, 2.864, 22.617], [8.794, 0.709, 19.156], [10.292, 8.465, 20.499], [3.412, 3.052, 20.561], [1.953, 2.714, 17.023], [5.18, 1.453, 23.096], [3.43, 8.115, 22.612], [1.679, 5.262, 24.622], [5.179, 5.262, 24.624], [5.258, 5.663, 19.274], [1.679, 1.452, 23.099], [8.68, 2.821, 24.572], [5.821, 8.09, 16.273], [5.168, 4.242, 20.685], [8.676, 5.262, 24.625], [6.928, 5.588, 22.809], [1.6, 7.014, 20.849], [6.933, 8.116, 22.611], [1.679, 8.07, 24.566], [6.932, 0.34, 22.809], [1.68, 0.011, 24.624], [3.464, 8.319, 20.432], [10.428, 4.116, 24.201], [1.503, 10.335, 17.079], [5.187, 6.928, 20.974], [8.631, 7.01, 20.968], [8.681, 1.453, 23.1], [10.427, 5.588, 22.811], [1.574, 7.0, 17.328], [8.503, 8.841, 16.591], [4.105, 2.882, 15.643], [6.216, 6.746, 15.154], [8.73, 5.627, 17.099], [10.125, 7.076, 16.198], [4.01, 0.004, 15.599], [6.123, 5.37, 16.023], [8.649, 1.524, 17.294], [3.583, 2.83, 17.292], [3.901, 4.231, 18.312], [9.712, 3.427, 15.575], [1.906, 4.33, 20.424], [2.78, 8.68, 16.494], [0.325, 5.464, 14.374], [6.973, 9.408, 16.706], [0.112, 1.468, 16.258], [9.847, 8.108, 14.322], [6.858, 6.939, 19.004], [6.898, 1.606, 19.281], [7.743, 3.546, 16.648], [7.689, 6.843, 14.245], [5.027, 1.273, 15.359], [6.934, 4.347, 18.768]]}, "structure_after_r2SCAN": {"cell_angstrom": [10.5, 10.5, 30.0], "elements": "O O O O O O Si O O O O O Si Si O O Si O O Si O O Si Si O O O Si O Si Si O O O O O Si O O O Si O O Si Si Si O Si Si Si Si Si O O Si Si O O O O O Si O O Si O O O O O O O Hf O Hf Hf O Hf Hf Hf O Hf O O O O O O O Hf Hf O Hf Hf O O O O Hf O O O Hf O O O O Hf O O O O O Hf O O O Hf Hf Hf O Hf O O O Hf Hf O O O O O O O O O O Hf Hf O O O Hf O O O O V O Y O O O V O O O Y O V Y O O O Y O V O", "tags": "110111010000111101000011111101010110011010100010111110011111100110000001211121212222122121212111212211212112111221112111122221221122122221211122111111111111111111111111", "positions_angstrom": [[8.294, 4.325, 13.503], [2.8, 10.094, 12.772], [5.738, 10.232, 6.486], [4.91, 6.883, 13.944], [2.995, 5.209, 13.504], [4.256, 0.978, 11.004], [6.43, 6.566, 7.715], [1.43, 6.573, 12.111], [1.25, 0.537, 7.6], [0.655, 1.933, 5.479], [3.642, 8.702, 6.925], [6.142, 5.999, 9.236], [6.856, 3.502, 13.37], [5.183, 6.912, 10.196], [10.07, 1.302, 9.252], [5.316, 9.623, 12.653], [0.728, 7.141, 8.116], [2.32, 1.987, 9.514], [9.621, 7.134, 5.569], [8.644, 1.46, 8.454], [10.139, 5.967, 7.873], [3.02, 0.403, 5.807], [4.469, 5.607, 12.974], [10.349, 1.618, 12.721], [6.924, 0.205, 10.895], [8.96, 1.417, 11.937], [9.362, 7.015, 11.83], [1.703, 6.225, 13.662], [0.461, 9.756, 5.374], [6.568, 9.346, 11.673], [0.999, 1.764, 8.636], [4.553, 6.1, 11.441], [2.16, 6.698, 7.463], [0.727, 7.277, 9.732], [6.759, 2.679, 11.987], [4.944, 6.432, 7.0], [1.363, 0.512, 5.983], [7.792, 2.274, 9.587], [7.817, 8.951, 12.588], [7.773, 0.113, 8.228], [3.299, 0.705, 9.731], [8.379, 9.39, 6.057], [6.734, 2.676, 14.76], [7.14, 9.61, 7.114], [4.124, 10.233, 6.864], [3.674, 7.267, 7.635], [4.696, 1.458, 13.532], [10.28, 2.947, 6.464], [0.354, 7.432, 11.287], [8.745, 7.775, 13.16], [1.625, 10.114, 11.634], [7.623, 1.656, 11.091], [0.116, 3.231, 12.903], [0.056, 8.493, 7.52], [9.87, 8.713, 6.068], [4.236, 0.305, 12.493], [0.996, 1.083, 11.722], [0.508, 8.985, 11.725], [5.62, 4.539, 13.247], [1.997, 7.438, 14.656], [10.421, 0.91, 14.139], [9.252, 5.818, 6.517], [8.962, 2.128, 7.002], [6.091, 8.155, 10.693], [9.853, 4.121, 14.002], [9.746, 4.379, 5.873], [3.961, 7.389, 9.231], [6.796, 8.162, 7.778], [7.65, 5.815, 6.922], [4.055, 0.388, 8.358], [0.745, 3.134, 7.78], [2.351, 9.961, 10.179], [5.194, 6.805, 22.906], [8.706, 4.327, 20.462], [5.148, 0.59, 19.051], [8.675, 5.77, 18.958], [5.193, 2.921, 24.379], [6.924, 8.371, 20.318], [3.443, 4.217, 24.009], [1.683, 0.364, 18.903], [1.694, 2.922, 24.382], [6.945, 9.468, 24.007], [10.444, 0.439, 22.621], [6.943, 2.968, 22.425], [6.701, 9.774, 18.263], [5.196, 8.174, 24.377], [5.193, 0.114, 24.431], [3.535, 9.655, 18.553], [3.441, 2.967, 22.424], [1.499, 6.056, 18.909], [3.444, 9.468, 24.007], [8.476, 9.625, 20.36], [6.941, 4.218, 24.009], [0.082, 3.259, 20.263], [5.236, 9.546, 20.438], [10.489, 4.672, 18.756], [3.444, 0.44, 22.617], [5.149, 1.632, 17.166], [8.691, 6.804, 22.907], [10.447, 8.218, 22.42], [1.741, 1.846, 20.791], [8.851, 1.867, 20.732], [10.444, 9.465, 24.008], [3.36, 1.773, 18.796], [3.445, 5.69, 22.62], [10.206, 7.203, 18.791], [5.072, 1.762, 20.77], [1.693, 6.804, 22.905], [1.75, 9.529, 20.419], [10.354, 9.897, 18.824], [6.662, 0.162, 15.494], [8.694, 8.173, 24.378], [8.693, 0.114, 24.436], [7.0, 3.197, 20.342], [0.146, 1.873, 18.785], [3.562, 6.834, 18.881], [10.444, 2.965, 22.427], [8.823, 0.755, 18.997], [10.311, 8.522, 20.312], [3.435, 3.123, 20.37], [1.984, 2.756, 16.846], [5.195, 1.554, 22.906], [3.445, 8.217, 22.422], [1.693, 5.363, 24.432], [5.193, 5.364, 24.434], [5.275, 5.72, 19.084], [1.693, 1.554, 22.909], [8.695, 2.923, 24.382], [5.872, 8.086, 16.165], [5.18, 4.321, 20.508], [8.69, 5.364, 24.435], [6.942, 5.69, 22.619], [1.604, 7.081, 20.671], [6.947, 8.218, 22.421], [1.693, 8.172, 24.376], [6.946, 0.442, 22.619], [1.694, 0.113, 24.434], [3.488, 8.376, 20.25], [10.442, 4.218, 24.011], [1.543, 10.371, 16.912], [5.215, 7.006, 20.781], [8.647, 7.087, 20.779], [8.695, 1.555, 22.91], [10.441, 5.69, 22.621], [1.608, 7.035, 17.165], [8.556, 8.85, 16.51], [4.155, 2.893, 15.492], [6.227, 6.74, 15.057], [8.743, 5.657, 16.934], [10.15, 7.11, 16.072], [4.096, -0.034, 15.494], [6.146, 5.364, 15.928], [8.657, 1.532, 17.142], [3.613, 2.859, 17.12], [3.958, 4.267, 18.119], [9.731, 3.44, 15.456], [1.933, 4.395, 20.227], [2.793, 8.71, 16.306], [0.304, 5.468, 14.251], [7.021, 9.404, 16.584], [0.133, 1.499, 16.137], [9.84, 8.141, 14.222], [6.879, 6.984, 18.821], [6.919, 1.642, 19.125], [7.763, 3.559, 16.521], [7.675, 6.858, 14.113], [5.1, 1.252, 15.264], [6.951, 4.387, 18.599]]}, "run_times": ["melt and quench of 2 cells with the learned potential PET-MAD, 64 runs (168 atoms): 2,280 to 5,525 s each on 4 vCPUs (AMD EPYC, Intel Xeon).", "r²SCAN relaxation, 128 runs (168 atoms): 89 to 735 s each on 16 vCPUs (AMD EPYC, Intel Xeon).", "HSE06 single point, 4 runs (168 atoms): 454 to 712 s each on 16 vCPUs (AMD EPYC)."]}